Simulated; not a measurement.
{"formula": "CsLiPbBr4", "space_group": "P2_1/m", "property": "effective masses", "method": {"name": "r²SCAN+rVV10 without spin–orbit coupling or phonons, as the bare bands' conductivity masses, averaged over each edge's carriers at 300 K", "program": "The DFT code and BoltzTraP2 26.3.1", "known_error": "Without spin–orbit coupling, masses in compounds of Tl, Pb, Bi, Po or At can be far off, and in our tests on two lead chalcogenides were about four times the measured ones or more."}, "notes": ["A carrier's mass is the harmonic mean over directions.", "The distance to the next band is the least at one k-point, among the states within 0.1 eV of the edge.", "Spin–orbit coupling on its heavy atoms can change the masses markedly.", "Coordinates of k are in the reciprocal axes of the conventional cell.", "The remaining notes are on the crystal's structure and ground state.", "Without spin–orbit coupling, the gap in r²SCAN+rVV10 of a halide of Tl or Pb is typically about 10% too narrow.", "With spin–orbit coupling a gap in r²SCAN+rVV10 is usually too narrow, so it needn't be nearer the real one than the gap without."], "structure": {"cell": {"a": 6.832, "b": 7.347, "c": 9.822, "beta": 111.6}, "sites": [["Cs", "2e", 0.2438, 0.25, 0.4396], ["Li", "2e", 0.7087, 0.25, 0.8167], ["Pb", "2e", 0.2763, 0.25, 0.9517], ["Br", "2e", 0.9003, 0.25, 0.6506], ["Br", "2e", 0.9371, 0.25, 0.073], ["Br", "4f", 0.4644, 0.509, 0.7833]], "relaxed_in": "r²SCAN+rVV10", "starting_structure": "a calculated one from the Alexandria database"}, "values": {"electron_mass_mₑ": 1.7, "electron_masses_by_direction_mₑ": {"along b": 0.69, "at 9° from c": 4.2, "at 9° from the normal to the bc plane": 18}, "electron_density_of_states_mass_mₑ": 6.0, "effective_density_of_conduction_states_at_300_K_per_cm3": 3.7e+20, "conduction_bottom_at": "near k = (0.43, 0.38, 0.02)", "distance_to_the_next_conduction_band_eV": 0.0, "hole_mass_mₑ": 2.3, "hole_masses_by_direction_mₑ": {"along b": 1.3, "at 5° from the normal to the bc plane": 2.4, "at 5° from c": 7.2}, "hole_density_of_states_mass_mₑ": 4.1, "effective_density_of_valence_states_at_300_K_per_cm3": 2.1e+20, "valence_top_at": "near k = (0.01, 0.28, −0.51)", "distance_to_the_next_valence_band_eV": 0.02}, "ground_state": {"method": "r²SCAN+rVV10", "program": "dft", "energy_above_hull_meV_per_atom": 31, "magnetic_order": "none"}, "run_times": {"this_property": ["r²SCAN+rVV10 single point with band energies, 6 runs (14 atoms, 24 k-points): from 15 s (bands at 40 k-points) to 43 s (bands at 320 k-points) on 16 vCPUs (Intel Xeon), summing to 2.9 min.", "r²SCAN+rVV10 single point with band energies (14 atoms, 24 k-points, bands at 2 k-points): 18 s on 4 vCPUs (Intel Xeon).", "BoltzTraP2, band interpolation and Boltzmann transport (14 atoms, 7 bands, 793 irreducible k-points): 19 s on 4 vCPUs (Intel Xeon).", "Together these used 49 vCPU-minutes."]}}